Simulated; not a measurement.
{"formula": "Ta3N5", "space_group": "Cmcm", "property": "point defect", "of": {"defect": "Mo on Ta's site", "site": ["Ta", "8f", 0, 0.1334, 0.56]}, "method": {"name": "HSE06 supercell at one k-point, with the atoms relaxed from where r²SCAN left them after a search in PBEsol, and corrected for its size, with r²SCAN's changes of energy in a larger supercell of 160 atoms", "program": "VASP 6.6.1, with our DFT code for the band gap and the permittivities, and pydefect 0.10.1 for the correction", "known_error": "Twenty donors' levels were 0.13 eV from measured ones on average, but the eight deeper than 0.1 eV were 0.3 off and the worst 1.2; those tests had no larger supercell and no relaxation in the hybrid."}, "notes": ["Where Mo has a partly filled d or f shell, its levels are less sure, since its starting structures and spins are r²SCAN's, and a hybrid too can misplace such a shell.", "Each charge's spin was chosen in PBEsol, at a k-point that splits degenerate levels, so a higher one may be the true one. Only the nearest neighbours are listed, so longer bonds may be left out. An element's sites are numbered in the order in which the structure lists them.", "The remaining notes are on the crystal's structure and ground state.", "The gap in r²SCAN is typically 20 to 30% too narrow, by our tests."], "structure": {"cell": {"a": 3.873, "b": 10.26, "c": 10.296}, "sites": [["Ta", "4c", 0, 0.1968, 0.25], ["Ta", "8f", 0, 0.1334, 0.56], ["N", "4c", 0, 0.7631, 0.25], ["N", "8f", 0, 0.047, 0.1188], ["N", "8f", 0, 0.3079, 0.0741]], "relaxed_in": "r²SCAN", "starting_structure": "a measured one from the Crystallography Open Database"}, "values": {"host_band_gap_eV": 2.24, "stable_charges": [1, 0, -1], "transition_levels": [{"charges": "+1/0", "above_valence_band_eV": 1.69, "below_conduction_band_eV": 0.55}, {"charges": "0/-1", "above_valence_band_eV": 1.97, "below_conduction_band_eV": 0.26}], "capture_of_a_carrier": {"charge_before": 0, "captures": "hole", "zero_phonon_line_eV": 1.69, "relaxation_energy_eV": 0.62, "mean_phonon_energy_meV": 68, "huang_rhys_factor": 9.2, "classical_barrier_to_nonradiative_capture_eV": 0.46, "emission_peak_if_radiative_eV": 1.07, "emission_width_at_300_K_eV": 0.52}}, "ground_state": {"method": "r²SCAN", "program": "our DFT code", "energy_above_hull_meV_per_atom": 0, "magnetic_order": "none"}, "notes_on_the_results": {"notes": ["Charges from +1 to −3 were calculated, in a supercell of 80 atoms whose images lie 10.3 Å apart. There, at one mean-value k-point, away from Γ, VASP relaxed 52 defect structures with PBEsol, and then, with r²SCAN, the best at each charge that the defect held. A relaxation stops, often at its first step in the second functional, once it is predicted to gain under 4 meV more in the first or 8 meV in the second, and that gain is counted. One that runs out of steps may have up to 50 meV left. The size correction (after Kumagai and Oba) uses a static permittivity of 33 to 56 by axis. Each of two sites of Ta had its own search through the charges. The numbers here are for the site Ta2, on which the defect costs least in r²SCAN, to within 0.05 eV, at a charge of 0.", "VASP then relaxed the perfect cell and six of the defect's structures in HSE06, on the same lattice. The perfect cell's atoms moved by up to 0.01 Å, which gained 0.02 eV, and the defect's structures were given the same moves beforehand. The valence-band top is the perfect cell's highest level, moved by r²SCAN's step from its k-point to the true top, and the gap of 2.2 eV is HSE06's by our DFT code. These values leave out spin–orbit coupling, which hardly changes the ground state's gap.", "With r²SCAN, VASP also relaxed the states that are stable or nearly so in a larger supercell, of 160 atoms whose images lie 12.9 Å apart, and corrected them likewise. That changed their energies by +0.01 eV at +1, −0.02 eV at 0, +0.01 eV at −1, +0.07 eV at −2 and +0.02 eV at −3. HSE06 wasn't run in that cell, and its energies at those charges are given the same changes.", "As the Fermi level rises through the gap, the defect's charge goes from +1 to 0, then −1. (+1/0) lies 1.69 eV above the valence-band top and 0.55 eV below the conduction-band bottom. (0/−1) lies 1.97 eV above the valence-band top and 0.26 eV below the conduction-band bottom.", "Counting from the valence-band top, the study from r²SCAN's energies, in the same gap, has (+1/0) at 1.78 eV; (0/−1) at 2.00 eV.", "At a charge of +1, it has 6 N at 1.77 to 2.37 Å, where Ta had 6 N at 1.95 to 2.25 Å. At a charge of 0, with one unpaired electron and 78% of the atoms' spin on one Mo, it has 6 N at 1.77 to 2.40 Å, where Ta had 6 N at 1.95 to 2.25 Å. At a charge of −1, with two unpaired electrons and 80% of the atoms' spin on one Mo, it has 6 N at 1.99 to 2.38 Å, where Ta had 6 N at 1.95 to 2.25 Å.", "The defect's own relaxation in HSE06 gained 0.02 eV at +1, 0.03 eV at 0, 0.01 eV at −1, 0.02 eV at −2 and 0.15 eV at −3.", "At a charge of 0 the defect can capture a hole from the valence-band top, which frees 1.69 eV. The atoms then move, by 2.3 amu^½ Å in mass-weighted distance, and give 0.62 eV to phonons, so the emission peaks at 1.07 eV. Of that relaxation, 0.17 eV is the correction for the cell's size, mostly for the ions' polarisation beyond it. The motion and its forces are only those within the cell. By the forces that set off that motion, the phonons' mean energy is 68 meV, and so the Huang–Rhys factor is 9.2. That makes the band 0.48 eV wide at half its height in the cold, and 0.52 eV at 300 K. The two states' parabolas cross 0.46 eV up, which is the classical barrier to capture without light. Any error in HSE06's gap passes into these energies. Stiff modes rule the phonons' mean energy, so the Huang–Rhys factor is a lower bound. In our one test, HSE06 put the emission of C in GaN 0.6 eV too low.", "The levels on the other site are only for information, and are from r²SCAN's energies in the first supercell, counted from HSE06's valence-band top. On Ta1 it costs 0.46 eV more in mid-gap, and has (+1/0) at 1.58 eV; (0/−1) at 1.82 eV."]}, "run_times": {"this_property": ["Our DFT code, r²SCAN single point (16 atoms, 48 k-points): 7 s on 4 vCPUs (AMD EPYC).", "Our DFT code, HSE06 single point with band energies (16 atoms, 81 k-points, bands at 10 k-points): 2.4 min on 16 vCPUs (AMD EPYC).", "Our DFT code, r²SCAN single point with band energies (16 atoms, 96 k-points, bands at 4 k-points): 10 s on 4 vCPUs (AMD EPYC).", "Our DFT code, r²SCAN DFPT Γ-point phonons, permittivity and Born charges with their ground state (16 atoms, 80 k-points, further k-points of its own for the field's response): 58 s on 16 vCPUs (Intel Xeon).", "pydefect, finite-size charge corrections, 79 runs: 1 to 4 s each on 4 vCPUs, summing to 3.0 min.", "Its runs, timed or not, include those on the perfect crystal, and the semilocal search for the defect's structures."]}}